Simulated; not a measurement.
{"formula": "Na2BeSiO4", "space_group": "P2_1/c", "property": "band gap under pressure", "method": {"name": "r²SCAN, from cells of slightly less and more volume with the shape and atoms relaxed, at 0 K", "program": "dft", "known_error": "In our tests of r²SCAN on nine mostly stiff crystals without moments, the gap's dE/d ln V was on average 1.0 eV from the measured one and its dE/dP 7 meV per GPa, though a soft crystal's error per GPa can be many times that."}, "notes": ["The remaining notes are on the crystal's structure and ground state.", "The gap in r²SCAN is typically 20 to 30% too narrow, by our tests."], "values": {"gap_slope_with_pressure_meV_per_GPa": 75.9, "gap_slope_with_log_volume_eV": -7.03, "least_direct_gap_slope_with_log_volume_eV": -7.22, "hydrostatic_bulk_modulus_GPa": 92.5}, "structure": {"cell": {"a": 7.023, "b": 4.938, "c": 9.896, "beta": 90.03}, "sites": [["Na", "4e", 0.0015, 0.2097, 0.1102], ["Na", "4e", 0.2642, 0.6837, 0.1397], ["Be", "4e", 0.499, 0.6582, 0.412], ["Si", "4e", 0.278, 0.156, 0.3419], ["O", "4e", 0.0605, 0.2354, 0.3756], ["O", "4e", 0.3143, 0.6635, 0.8787], ["O", "4e", 0.3174, 0.207, 0.1807], ["O", "4e", 0.4385, 0.168, 0.9254]], "relaxed_in": "r²SCAN", "starting_structure": "a calculated one from the Materials Project"}, "ground_state": {"method": "r²SCAN", "program": "dft", "energy_above_hull_meV_per_atom": 0, "band_gap_eV": 5.46, "magnetic_order": "none"}, "notes_on_the_results": {"notes": ["With 2% less and more volume (steps of 0.02 in ln V), and the shape and atoms relaxed, the pressure changes by +1.93 and −1.77 GPa, which is a bulk modulus of 92.5 GPa. Each 1% of volume changes a by 0.19%, b by 0.43% and c by 0.38%, and the angles too.", "The r²SCAN gap changes by +142 meV when squeezed and by −139 meV when stretched, so dE/d ln V is −7.03 eV and dE/dP is 75.9 meV per GPa.", "The least direct gap changes by +146 meV when squeezed and by −143 meV when stretched, so its dE/d ln V is −7.22 eV and its dE/dP is 78.0 meV per GPa."]}, "run_times": {"this_property": ["r²SCAN relaxation in a fixed cell, 7 runs (32 atoms, 108 k-points): from 14 s (2 steps) to 33 s (5 steps) on 16 vCPUs (AMD EPYC), summing to 2.8 min.", "r²SCAN single point with band energies, 3 runs (32 atoms, 32 k-points): from 8 s (bands at 30 k-points) to 10 s (bands at 32 k-points) on 16 vCPUs (AMD EPYC), summing to 27 s.", "Together these used 51 vCPU-minutes."]}}